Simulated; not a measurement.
{"formula": "InAlN2", "space_group": "Pmc2_1", "property": "point defect", "of": {"defect": "interstitial H"}, "method": {"name": "r²SCAN supercell at one k-point, searched from several starting structures in PBEsol, corrected for its size, and set against HSE06's band edges", "program": "VASP 6.6.1, with our DFT code for the band edges and the permittivity, and pydefect 0.10.1 for the correction", "known_error": "Hydrogen's levels were 0.07 eV from measured ones on average in eight semiconductors; formation energies were 0.5 eV off for Schottky and Frenkel pairs, nearly all in halides, and a like calculation of neutral oxygen vacancies was 0.8 eV off."}, "notes": ["Charges from +1 to −1 were calculated, in a supercell of 64 atoms whose images lie 10.3 Å apart. There, at one mean-value k-point, away from Γ, VASP relaxed twelve defect structures with PBEsol, and then, with r²SCAN, the best at each charge that the defect held. A relaxation stops, often at its first step in the second functional, once it is predicted to gain under 4 meV more in the first or 8 meV in the second, and that gain is counted. One that runs out of steps may have up to 50 meV left. The size correction (after Kumagai and Oba) uses a static permittivity of 9.6 to 11.0 by axis.", "Only its likeliest places were calculated, so a lower one may have been missed. Only the nearest neighbours are listed, so longer bonds may be left out. HSE06 often makes so wide a gap too narrow, by a few tenths of an eV or, in the widest, by over 2 eV, so levels may lie further from one edge or both than is given, and one just inside the true gap may be missed. The edges' error also passes into the formation energies of charged states, and of those with a shallow or localised carrier.", "The remaining notes are on the crystal's structure and ground state.", "The gap in r²SCAN is typically 20 to 30% too narrow, by our tests."], "structure": {"cell": {"a": 3.294, "b": 5.771, "c": 5.372}, "sites": [["In", "2a", 0, 0.176, 0], ["Al", "2b", 0.5, 0.3394, 0.4984], ["N", "2a", 0, 0.1893, 0.5937], ["N", "2b", 0.5, 0.3659, 0.1484]], "relaxed_in": "r²SCAN", "starting_structure": "an ordered model of a disordered alloy, made by putting other elements into a structure from the Materials Project or the Crystallography Open Database and relaxing it with the learned potential PET-OMat"}, "values": {"host_band_gap_eV": 2.5, "stable_charges": [1, 0], "transition_levels": [{"charges": "+1/0", "above_valence_band_eV": 2.48, "below_conduction_band_eV": 0.03, "kind": "shallow donor"}], "formation_energy_with_fermi_level_at_valence_band_top_eV": {"+1": -0.38, "0": 2.1, "-1": 4.77}, "formation_energy_with_fermi_level_in_mid_gap_eV": 0.88, "growth_for_these_energies": {"favours_the_defect": "most", "chemical_potentials_from_elements_at_0_K_eV": {"H": -0.71}, "in_equilibrium_with": ["H₂ gas at 1000 K and 1 bar"]}}, "ground_state": {"method": "r²SCAN", "program": "our DFT code", "energy_above_hull_meV_per_atom": 39, "magnetic_order": "none"}, "notes_on_the_results": {"notes": ["Aligned by the mean electrostatic potential, HSE06's valence-band top lies 0.58 eV below r²SCAN's, and its conduction-band bottom 0.13 eV above r²SCAN's, whose gap is 1.80 eV with the supercell's settings. Unless it is said below, a deep level stays put while those edges move, so its depth changes by that edge's shift.", "The level (+1/0) is shallow: no deeper state of its electron was found by a search that began in PBEsol, and a hydrogen-like model with a calculated band mass of 0.21 free-electron masses binds it by roughly 0.028 eV. No negative state was found to be stable in the gap (though the crossing (+1/−1) lies only 0.07 eV inside the conduction band).", "At a charge of +1, it has 1 N at 1.04 Å.", "At a charge of −1 it or the atoms near it can rearrange, but the best such structure that was found misses being stable by 0.17 eV where it comes nearest: it has 1 Al at 1.92 Å and 2 In at 2.00 Å.", "H₂ is taken as no richer than at 1000 K and 1 bar, and all else is at 0 K. With the Fermi level less than 0.38 eV above the valence-band top its energy is below zero, so it would form until it had pushed the Fermi level back.", "The remaining notes are on the crystal's structure and ground state.", "Another structure of this formula, one from the Materials Project in space group Pna2_1, lies 26 meV per atom below the crystal."]}, "run_times": {"this_property": ["Our DFT code, r²SCAN single point (8 atoms, 90 k-points): 6 s on 4 vCPUs (AMD EPYC).", "Our DFT code, HSE06 single point with band energies (8 atoms, 108 k-points, bands at 2 k-points): 31 s on 16 vCPUs (AMD EPYC).", "Our DFT code, r²SCAN single point with band energies (8 atoms, 250 k-points, bands at 4 k-points): 8 s on 4 vCPUs (AMD EPYC).", "Our DFT code, r²SCAN DFPT Γ-point phonons, permittivity and Born charges with their ground state (8 atoms, 144 k-points, further k-points of its own for the field's response): 22 s on 16 vCPUs (AMD EPYC).", "pydefect, finite-size charge corrections, 15 runs: 2 to 3 s each on 4 vCPUs (AMD EPYC), summing to 32 s.", "Its runs, timed or not, include those on the perfect crystal, and any on an element, but not those behind its hull of competing phases."]}}